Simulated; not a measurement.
{"property": "binding energies and charge levels of a defect pair", "host": "monoclinic HfO₂", "formula": "HfO2", "space_group": "P2_1/c", "defect": "Ca on a site of Hf next to Nb on a site of Hf", "symbol": "Ca_Hf–Nb_Hf", "method": "The defects' values and the gaps are calculated by DFT, and not measured. The main ones are the hybrid HSE06's, with PBE0's and r²SCAN's beside them where those were obtained. The program is the DFT code, a plane-wave PAW code, at 420 eV, with one mean-value k-point in each supercell. In every functional the cell is held at r²SCAN's lattice, and the host's sites and the distances between them are r²SCAN's. At each charge r²SCAN relaxed many starts in the small cell (sites, bonds made or broken, spins and random moves), and the best of those in the main cell. HSE06 then relaxed the best few at the charges that might be stable, with further starts where a carrier might settle on one atom. PBE0, whose gap is wider, relaxed HSE06's lowest states again. Charged cells have Kumagai and Oba's correction (Phys. Rev. B 89, 195205), by our own code, with the static permittivity. Band edges are the perfect crystal's in the same functional, a hybrid's from a coarse mesh plus r²SCAN's change to a fine one, and they aren't shifted to the measured gap. As a check of the size, r²SCAN's lowest structures were relaxed again in the large cell. There is no spin–orbit coupling, dispersion term or vibrational energy. Each run's spin is collinear and fixed. Open shells with no net spin were tried only on dangling bonds in a covalent crystal, or where some moments had turned over by themselves. Holes on separate anions were mostly tried only with parallel spins, so their net spin is undecided.", "known_error": "Against 60 measured levels of pairs, most of them in Si and none a deep one in an oxide, this method's HSE06 missed by 0.09 eV on average and by at most 0.42, so close levels or spins may be in the wrong order, and 14 of the 60 came out metastable or at or beyond a band's edge. Against 18 measured binding energies HSE06 missed by 0.21 eV on average and by at most 0.74, nearly always binding too strongly. Other functionals' values weren't checked against measurements. Levels in wide-gap oxides and nitrides are probably less sure, since they move with the share of exact exchange. The large cell moved about 95% of r²SCAN's levels and bindings by 0.09 eV or less, though it tends to move a layered host's further. Searching 61 defects again, with three times the random moves, found a lower state in HSE06 for 5 of them, by 0.2 to 0.5 eV, and at 7 of 183 stable charges.", "definitions": "The two parts are nearest neighbours of their kinds of site, and an interstitial lies beside its partner or on an atom beside it. A binding energy is the separate parts' energy less the pair's, so it's positive where they attract. At a fixed charge the parts share it in the cheapest way that their counted states allow, which may leave a hole (h⁺) or an electron (e⁻) to the crystal. At a given Fermi level each has its own stable charge, and electrons come and go at that level. A neutral defect is the lowest of its neutral state and its charged ones with their carriers given to the crystal, at the band's edge or self-trapped. Each charge has the lowest sites, shape and spin that were found for it, so a level may join states on unlike sites. Levels are thermodynamic. Stable charges, structures and unlabelled values are HSE06's. A level at or just beyond an edge is of a localised state, and may lie inside the real gap, above all where HSE06's is too narrow. Another functional's values are for the same charges, from its own valence band, and may lie outside its own gap. They're left out where no such state was obtained in it, or its lowest isn't counted. A state isn't counted if a carrier has over 30% of its weight spread on the far half of the atoms, so shallow, hydrogen-like levels are missing, and such a donor or acceptor shows as charged across the gap. Nor is one in which the host breaks down at an extreme charge, by joining its anions with more holes than the parts bring or by further atoms leaving their sites, though most that have a milder charge's shape do count, as do most pairs with v_O at +2. Such states weren't searched in full. A state's energy is its cell's less the perfect cell's, with its electrons exchanged at the valence band's top and no reservoir for its atoms. Its nearest atoms are in Å from its middle. An atom's moment is the spin in its share of the cell, which can be a neighbour's dangling bond's. A small v is a vacancy.", "notes_with_values_in_HSE06_unless_they_name_another_method": ["Some of these results are doubtful; see the notes after them."], "band_gap_eV": {"HSE06": 5.69, "PBE0": 6.45, "r2SCAN": 4.59}, "binding_energies": {"at_fixed_charge": [{"reaction": "Ca_Hf(0) + Nb_Hf(+1) → Ca_Hf–Nb_Hf(+1)", "binding_eV": {"HSE06": 0.14, "PBE0": 0.14, "r2SCAN": 0.13, "r2SCAN_in_the_large_cell": 0.14}}, {"reaction": "Ca_Hf(-2) + Nb_Hf(+1) → Ca_Hf–Nb_Hf(-1)", "binding_eV": {"HSE06": 0.67, "PBE0": 0.67, "r2SCAN": 0.63, "r2SCAN_in_the_large_cell": 0.63}}, {"reaction": "Ca_Hf(-2) + Nb_Hf(0) → Ca_Hf–Nb_Hf(-2)", "binding_eV": {"HSE06": 0.14, "PBE0": 0.14, "r2SCAN": 0.15, "r2SCAN_in_the_large_cell": 0.14}}, {"reaction": "Ca_Hf(-2) + Nb_Hf(-1) → Ca_Hf–Nb_Hf(-3)", "binding_eV": {"HSE06": -0.39, "PBE0": -0.39, "r2SCAN": -0.35, "r2SCAN_in_the_large_cell": -0.37}}], "by_fermi_level_in_HSE06": [{"fermi_level": "the host's own trapped hole's", "reaction": "Ca_Hf(0) + Nb_Hf(+1) → Ca_Hf–Nb_Hf(+1)", "doubt": "Undecided, since in HSE06 it would move by -0.5 eV with the rearranged states that aren't counted.", "binding_eV": {"HSE06": 0.14}}, {"fermi_level": "mid-gap", "reaction": "Ca_Hf(-2) + Nb_Hf(+1) → Ca_Hf–Nb_Hf(-1)", "binding_eV": {"HSE06": 0.67}}, {"fermi_level": "the conduction band's bottom", "reaction": "Ca_Hf(-2) + Nb_Hf(-1) → Ca_Hf–Nb_Hf(-3)", "binding_eV": {"HSE06": -0.39}}], "between_neutral_defects_in_HSE06": {"binding_eV": {"HSE06": 2.67}, "with_their_carriers_in_the_crystal": []}, "further_apart_in_r2SCAN": {"charge": -1, "about": "Some pairings beyond nearest neighbours, on the nearest pair's kinds of site, each relaxed once at its spin, with no search. A negative energy means that it's bound more strongly.", "pairings": [{"sites_apart_Å": 4.54, "energy_above_the_nearest_pair_eV": {"r2SCAN": 0.32}}]}}, "stable_charges_in_HSE06": [1, -1, -2, -3], "charge_transition_levels": [{"transition": "(+1/-1)", "above_valence_band_eV": {"HSE06": 0.96, "PBE0": 1.34, "r2SCAN": 0.15, "r2SCAN_in_the_large_cell": 0.16}, "below_conduction_band_in_HSE06_eV": 4.73}, {"transition": "(-1/-2)", "above_valence_band_eV": {"HSE06": 4.28, "PBE0": 4.66, "r2SCAN": 3.64, "r2SCAN_in_the_large_cell": 3.63}, "below_conduction_band_in_HSE06_eV": 1.41}, {"transition": "(-2/-3)", "above_valence_band_eV": {"HSE06": 5.04, "PBE0": 5.44, "r2SCAN": 4.27, "r2SCAN_in_the_large_cell": 4.27}, "below_conduction_band_in_HSE06_eV": 0.64}], "levels_of_metastable_charges_between": [{"transition": "(+1/0)", "above_valence_band_eV": {"HSE06": 1.22}, "below_conduction_band_in_HSE06_eV": 4.46}, {"transition": "(0/-1)", "above_valence_band_eV": {"HSE06": 0.69}, "below_conduction_band_in_HSE06_eV": 5.0}], "parts_alone": {"Ca_Hf": {"stable_charges_in_HSE06": [0, -2], "charge_transition_levels": [{"transition": "(0/-2)", "above_valence_band_eV": {"HSE06": 1.22, "PBE0": 1.6, "r2SCAN": 0.4, "r2SCAN_in_the_large_cell": 0.41}, "below_conduction_band_in_HSE06_eV": 4.47}], "levels_of_metastable_charges_between": [{"transition": "(0/-1)", "above_valence_band_eV": {"HSE06": 1.55, "PBE0": 1.93, "r2SCAN": 0.52, "r2SCAN_in_the_large_cell": 0.55}, "below_conduction_band_in_HSE06_eV": 4.13}, {"transition": "(-1/-2)", "above_valence_band_eV": {"HSE06": 0.89, "PBE0": 1.27, "r2SCAN": 0.27, "r2SCAN_in_the_large_cell": 0.26}, "below_conduction_band_in_HSE06_eV": 4.8}]}, "Nb_Hf": {"stable_charges_in_HSE06": [1, 0, -1], "charge_transition_levels": [{"transition": "(+1/0)", "above_valence_band_eV": {"HSE06": 3.75, "PBE0": 4.13, "r2SCAN": 3.15, "r2SCAN_in_the_large_cell": 3.15}, "below_conduction_band_in_HSE06_eV": 1.94}, {"transition": "(0/-1)", "above_valence_band_eV": {"HSE06": 4.51, "PBE0": 4.9, "r2SCAN": 3.76, "r2SCAN_in_the_large_cell": 3.76}, "below_conduction_band_in_HSE06_eV": 1.17}]}}, "states": [{"method": "HSE06", "charge": 1, "stable_for_fermi_levels_eV": [0.0, 0.96], "net_spin_μB": 0, "structure": "One O lies between the sites, with 1 O at 1.45 Å, 2 Hf at 2.22 to 2.63 Å and 1 Ca at 2.27 Å. One Ca lies on a 7-fold site of Hf, with 7 O at 2.19 to 2.36 Å. One Nb lies on a 7-fold site of Hf, with 7 O at 1.92 to 2.27 Å. A 3-fold site of O is empty, 1.25 Å from the O, 2.16 Å from the Ca and 5.35 Å from the Nb.", "energy_eV": {"HSE06": 25077.707}, "of_which_Kumagai_Oba_correction_eV": -0.133, "nearest_atoms": ["O 1.10 1.61 0.68", "Ca -0.02 -0.28 0.13", "Nb -2.26 -2.71 -0.26", "O 1.03 0.80 1.87", "O -3.39 -1.30 0.41", "O -3.85 -3.81 -0.55", "O -0.82 -1.78 -1.28", "O -1.61 -4.18 1.06", "O -3.02 -2.04 -2.10", "Hf 2.96 2.48 -0.15", "O -1.22 -1.78 1.38", "O 1.92 -1.24 0.48", "O -1.16 -4.29 -1.46", "Hf 0.35 2.10 -2.58", "O -1.03 0.97 -1.54", "O 2.09 2.99 -2.00", "O -1.63 1.04 1.25", "O 1.80 4.09 0.41", "Hf -0.46 2.09 2.74", "O 3.65 0.97 1.16", "O 1.57 0.53 -3.08", "O 1.26 3.19 3.08", "O -0.61 3.57 -1.26", "O 3.96 0.92 -1.44"], "next_state_found": {"method": "HSE06", "higher_by_eV": {"HSE06": 0.04}, "net_spin_μB": 0, "structure": "One O lies between the sites, with 1 O at 1.44 Å, 2 Hf at 2.23 to 2.53 Å and 1 Ca at 2.29 Å. One Ca lies on a 7-fold site of Hf, with 7 O at 2.19 to 2.37 Å. One Nb lies on a 7-fold site of Hf, with 6 O at 1.90 to 2.19 Å. A 3-fold site of O is empty, 1.33 Å from the O, 2.16 Å from the Ca and 2.32 Å from the Nb."}}, {"method": "HSE06", "charge": 0, "stable_for_fermi_levels_eV": null, "net_spin_μB": 1, "structure": "One Ca lies on a 7-fold site of Hf, with 7 O at 2.20 to 2.39 Å. One Nb lies on a 7-fold site of Hf, with 7 O at 1.86 to 2.31 Å. Those two atoms are 3.28 Å apart. Its largest moments, in μB, are 0.84 on O.", "energy_eV": {"HSE06": 25078.929}, "of_which_Kumagai_Oba_correction_eV": 0}, {"method": "HSE06", "charge": -1, "stable_for_fermi_levels_eV": [0.96, 4.28], "net_spin_μB": 0, "structure": "One Ca lies on a 7-fold site of Hf, with 7 O at 2.19 to 2.39 Å. One Nb lies on a 7-fold site of Hf, with 7 O at 1.86 to 2.27 Å. Those two atoms are 3.27 Å apart.", "energy_eV": {"HSE06": 25079.618}, "of_which_Kumagai_Oba_correction_eV": 0.297, "nearest_atoms": ["Ca -1.20 0.20 -1.10", "Nb 1.20 -0.20 1.10", "O -0.30 0.89 1.00", "O 0.71 -0.83 -0.66", "O 0.10 -1.65 1.79", "O 1.93 1.26 2.48", "O -0.01 1.90 -1.82", "O 2.35 -1.19 2.70", "O 2.91 -1.27 0.18", "O -1.93 -1.31 -2.60", "O 2.34 1.36 -0.08", "O -2.81 1.44 0.02", "O -2.37 -1.39 0.17", "O -2.41 1.37 -2.80"], "next_state_found": {"method": "HSE06", "higher_by_eV": {"HSE06": 0.04}, "net_spin_μB": 0, "structure": "One Ca lies on a 7-fold site of Hf, with 7 O at 2.19 to 2.38 Å. One Nb lies on a 7-fold site of Hf, with 7 O at 1.84 to 2.27 Å. Those two atoms are 3.41 Å apart."}}, {"method": "HSE06", "charge": -2, "stable_for_fermi_levels_eV": [4.28, 5.04], "net_spin_μB": 1, "structure": "One Nb lies on a 7-fold site of Hf, with 7 O at 1.95 to 2.27 Å. One Ca lies on a 7-fold site of Hf, with 7 O at 2.20 to 2.41 Å. Those two atoms are 3.27 Å apart. Its largest moments, in μB, are 0.74 on Nb.", "energy_eV": {"HSE06": 25083.895}, "of_which_Kumagai_Oba_correction_eV": 0.775, "nearest_atoms": ["Nb 1.22 -0.20 1.07", "Ca -1.22 0.20 -1.07", "O 0.72 -0.80 -0.72", "O -0.43 0.91 1.00", "O 0.06 -1.68 1.83", "O 1.89 1.30 2.52", "O -0.03 1.90 -1.82", "O 2.36 -1.20 2.71", "O 2.34 1.39 -0.10", "O -1.96 -1.31 -2.59", "O 2.95 -1.32 0.11", "O -2.90 1.44 0.00", "O -2.41 -1.40 0.17", "O -2.44 1.37 -2.80"], "next_state_found": {"method": "HSE06", "higher_by_eV": {"HSE06": 0.15}, "net_spin_μB": 1, "structure": "One Ca lies on a 7-fold site of Hf, with 7 O at 2.19 to 2.39 Å. One Nb lies on a 7-fold site of Hf, with 7 O at 1.95 to 2.26 Å. Those two atoms are 3.45 Å apart. Its largest moments, in μB, are 0.74 on Nb."}}, {"method": "HSE06", "charge": -3, "stable_for_fermi_levels_eV": [5.04, 5.69], "net_spin_μB": 2, "structure": "One Nb lies on a 7-fold site of Hf, with 7 O at 2.04 to 2.29 Å. One Ca lies on a 7-fold site of Hf, with 7 O at 2.18 to 2.43 Å. Those two atoms are 3.29 Å apart. Its largest moments, in μB, are 1.43 on Nb.", "energy_eV": {"HSE06": 25088.937}, "of_which_Kumagai_Oba_correction_eV": 1.438, "nearest_atoms": ["Nb 1.25 -0.19 1.06", "Ca -1.25 0.19 -1.06", "O 0.62 -0.90 -0.76", "O -0.47 0.94 0.97", "O 0.00 -1.75 1.83", "O -0.06 1.88 -1.84", "O 1.87 1.34 2.57", "O 2.33 1.42 -0.12", "O 2.38 -1.24 2.74", "O -2.00 -1.33 -2.60", "O 2.96 -1.34 0.07", "O -2.47 -1.41 0.16", "O -2.96 1.43 -0.01", "O -2.48 1.35 -2.80"], "next_state_found": {"method": "HSE06", "higher_by_eV": {"HSE06": 0.03}, "net_spin_μB": 2, "structure": "One Nb lies on a 7-fold site of Hf, with 7 O at 2.11 to 2.29 Å. One Ca lies on a 7-fold site of Hf, with 7 O at 2.19 to 2.40 Å. Those two atoms are 4.02 Å apart. Its largest moments, in μB, are 1.47 on Nb."}}, {"method": "HSE06", "charge": -4, "stable_for_fermi_levels_eV": null, "net_spin_μB": 1, "structure": "One Nb lies on a 7-fold site of Hf, with 7 O at 2.11 to 2.29 Å. One Ca lies on a 7-fold site of Hf, with 7 O at 2.19 to 2.41 Å. Those two atoms are 4.14 Å apart. Its largest moments, in μB, are 0.98 on Nb.", "energy_eV": {"HSE06": 25095.093}, "of_which_Kumagai_Oba_correction_eV": 2.181}, {"method": "HSE06", "charge": -5, "stable_for_fermi_levels_eV": null, "net_spin_μB": 0, "structure": "One Nb lies on a 7-fold site of Hf, with 7 O at 2.09 to 2.33 Å. One Ca lies on a 7-fold site of Hf, with 7 O at 2.18 to 2.50 Å. Those two atoms are 3.40 Å apart.", "energy_eV": {"HSE06": 25101.551}, "of_which_Kumagai_Oba_correction_eV": 3.154}], "search": {"charges_tried": [-5, -4, -3, -2, -1, 0, 1, 2], "r2SCAN_relaxations_in_the_small_cell": 436, "r2SCAN_relaxations_in_the_main_cell": 49, "HSE06_relaxations": 40}, "host_crystal": {"lattice": "relaxed in r²SCAN", "primitive_cell_Å": ["5.1140 0.0000 -0.0063", "0.0000 5.1815 0.0000", "-0.8642 0.0000 5.2243"], "atoms_Å": ["Hf 0.8923 0.2168 1.5230", "Hf 3.3574 4.9648 3.6950", "Hf 3.7896 2.8075 1.0828", "Hf 0.4602 2.3740 4.1351", "O -0.1845 3.8465 2.7241", "O 4.4343 1.3350 2.4938", "O 4.0022 1.2557 5.1060", "O 0.2476 3.9258 0.1120", "O 1.6318 0.8613 3.4243", "O 2.6180 4.3202 1.7937", "O 2.1859 3.4521 4.4058", "O 2.0639 1.7294 0.8121"], "static_permittivity_in_r2SCAN_xx_yy_zz": [19.8, 18.3, 15.0], "supercells": {"small": {"atoms": 96, "nearest_image_Å": 10.6}, "main": {"atoms": 144, "nearest_image_Å": 12.4, "matrix": [[-1, 2, -1], [1, 2, 1], [2, -1, -1]], "k_point": [0.23, -0.23, -0.208]}, "large": {"atoms": 288, "nearest_image_Å": 15.9}}}, "notes_on_the_results": {"notes_with_values_in_HSE06_unless_they_name_another_method": ["Ca_Hf–Nb_Hf(+1) has more of the host's atoms off their sites than at -1, so its further carriers may be held by the rearranged host as much as by the defect.", "Ca_Hf–Nb_Hf(+2) has a state in which atoms of the host have joined or left their sites to take the further holes, which isn't counted. It would lie under the less positive charges for a Fermi level below 0.62 eV.", "Ca_Hf(0) has more of the host's atoms off their sites than at -2, so its further carriers may be held by the rearranged host as much as by the defect.", "Ca_Hf(+1) has a state in which atoms of the host have joined or left their sites to take the further holes, which isn't counted. It would lie under the less positive charges for a Fermi level below 0.74 eV.", "Ca_Hf(+2) has a state in which atoms of the host have joined or left their sites to take the further holes, which isn't counted. It would lie under the less positive charges for a Fermi level below 0.63 eV.", "In HSE06 the host traps a hole by itself, 0.10 eV from the band's edge, so a further one that a defect holds no more than 0.05 eV deeper isn't counted."]}, "run_times": ["search of many r²SCAN relaxations, four at a time, in the small cell, 12 runs (96 atoms): 1,772 to 4,926 s each on 16 vCPUs (AMD EPYC).", "r²SCAN relaxation, in the main cell, 51 runs: 62 to 723 s each on 8 vCPUs (AMD EPYC, Intel Xeon).", "HSE06 band edges, in the primitive cell (12 atoms): 17 s on 32 vCPUs (AMD EPYC).", "r²SCAN band edges, in the primitive cell, 2 runs (12 atoms): 8 to 42 s each on 32 vCPUs (AMD EPYC).", "HSE06 relaxation, in the main cell, 41 runs: 7 to 46 s each on one H100.", "r²SCAN relaxation, in the large cell: 94 s on 32 vCPUs (AMD EPYC).", "r²SCAN relaxation, in the large cell, 4 runs: 8 to 12 s each on one H100.", "PBE0 relaxation, in the main cell, 5 runs: 6 to 15 s each on one H100.", "PBE0 band edges, in the primitive cell (12 atoms): 15 s on 32 vCPUs (AMD EPYC)."]}